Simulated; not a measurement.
{"formula": "La2Zr2O7", "space_group": "Cmc2_1", "property": "Seebeck coefficient against doping and temperature", "of": {"carriers": "electrons"}, "method": {"name": "Boltzmann equation at a constant relaxation time, on r²SCAN's bands with spin–orbit coupling", "program": "The DFT code and BoltzTraP2 26.3.1", "known_error": "In our only tests with gaps over 1 eV in r²SCAN, on three oxides and TiCoSb, whose gaps reach 2.2 eV, it fell short of all 14 measured coefficients, typically by a third. Our checks add no k-points between the lines that a note describes, so a value can occasionally be off by several times what they show, above all where many bands cross near an edge, as in a supercell."}, "notes": ["Each mass is that of one parabolic band with as many electrons and the same conductivity or Seebeck coefficient.", "While one sign of carrier conducts, the coefficient depends on how the relaxation time changes with energy, and not on its length. The second set of values has scattering in proportion to the density of states, which in doped crystals missed measurements by more, nearly always falling short, and sometimes had the wrong sign.", "The highest power factor is sought among the dopings of 10¹⁷ to 10²¹ per cm³ that give the coefficient the carriers' own sign, and leave the Fermi level within 0.5 eV of the gap.", "Doping only moves the Fermi level in the static crystal's bands, which is crude at 10²¹ per cm³. Phonon drag and polarons are left out, and whether the crystal can be so doped or so heated isn't calculated.", "The remaining notes are on the crystal's structure and ground state.", "The gap in r²SCAN is typically 20 to 30% too narrow, by our tests."], "caution": "Some of these results are doubtful; see the notes after them.", "values": {"net_doping_per_cm3": [1e+18, 1e+19, 1e+20, 1e+21], "seebeck_coefficient_microvolt_per_K": {"300 K": [-582, -385, -195, -33], "600 K": [-651, -453, -256, -68], "900 K": [-686, -487, -289, -96]}, "seebeck_coefficient_with_scattering_by_density_of_states_microvolt_per_K": {"300 K": [-536, -340, -166, -36], "600 K": [-633, -436, -243, -61], "900 K": [-671, -473, -276, -78]}, "seebeck_coefficient_by_axis_microvolt_per_K": {"a": {"300 K": [-591, -393, -202, -39], "600 K": [-657, -459, -261, -72], "900 K": [-690, -492, -293, -98]}, "b": {"300 K": [-501, -303, -101, 49], "600 K": [-553, -354, -152, 40], "900 K": [-590, -391, -191, -36]}, "c": {"300 K": [-604, -406, -215, 10], "600 K": [-652, -454, -254, -43], "900 K": [-678, -479, -280, -86]}}, "conductivity_over_relaxation_time_1e18_per_ohm_m_s": {"300 K": [0.018, 0.18, 1.7, 13], "600 K": [0.016, 0.16, 1.5, 13], "900 K": [0.014, 0.14, 1.4, 12]}, "conductivity_over_relaxation_time_by_axis_1e18_per_ohm_m_s": {"a": {"300 K": [0.044, 0.44, 4.3, 36], "600 K": [0.04, 0.4, 4.0, 35], "900 K": [0.037, 0.37, 3.7, 32]}, "b": {"300 K": [0.0059, 0.057, 0.41, 0.29], "600 K": [0.0025, 0.024, 0.2, 0.32], "900 K": [0.0014, 0.014, 0.12, 0.35]}, "c": {"300 K": [0.0048, 0.048, 0.49, 3.8], "600 K": [0.0046, 0.046, 0.46, 3.3], "900 K": [0.0041, 0.041, 0.4, 3.0]}}, "fermi_level_above_the_conduction_band_bottom_eV": {"300 K": [-0.11, -0.05, 0.02, 0.18], "600 K": [-0.28, -0.16, -0.03, 0.18], "900 K": [-0.46, -0.28, -0.1, 0.16]}, "conductivity_mass_in_electron_masses": {"300 K": [1.6, 1.6, 1.6, 2.1], "600 K": [1.8, 1.8, 1.8, 2.2], "900 K": [2.0, 2.0, 2.0, 2.4]}, "seebeck_mass_in_electron_masses": {"300 K": [2.0, 2.0, 2.0, 1.1], "600 K": [1.7, 1.7, 1.7, 1.2], "900 K": [1.5, 1.5, 1.4, 1.1]}, "highest_power_factor_over_relaxation_time_1e10_W_per_m_K2_s": {"300 K": 6.8, "600 K": 12, "900 K": 15}, "doping_at_that_power_factor_per_cm3": {"300 K": 2e+20, "600 K": 3e+20, "900 K": 4e+20}, "seebeck_coefficient_at_that_power_factor_microvolt_per_K": {"300 K": -163, "600 K": -178, "900 K": -181}, "gap_of_these_bands_eV": 4.24}, "structure": {"cell": {"a": 4.087, "b": 27.558, "c": 5.79}, "sites": [["La", "4a", 0, 0.0566, 0], ["La", "4a", 0, 0.2161, 0.4416], ["Zr", "4a", 0, 0.3423, 0.4534], ["Zr", "4a", 0, 0.4461, 0.9679], ["O", "4a", 0, 0.0415, 0.4389], ["O", "4a", 0, 0.1483, 0.9399], ["O", "4a", 0, 0.2849, 0.6849], ["O", "4a", 0, 0.2898, 0.195], ["O", "4a", 0, 0.3901, 0.7405], ["O", "4a", 0, 0.4114, 0.2746], ["O", "4a", 0, 0.4861, 0.6374]], "relaxed_in": "r²SCAN", "starting_structure": "a guess, made by putting other elements into another crystal's structure, and relaxing or resizing it with learned potentials"}, "ground_state": {"method": "r²SCAN", "program": "dft", "energy_above_hull_meV_per_atom": 70, "magnetic_order": "none"}, "notes_on_the_results": {"notes": ["The bands have a gap of 4.24 eV, against a gap of 4.26 eV without spin–orbit coupling. r²SCAN puts empty f bands too low and filled ones too high, so these results would be unreliable if the narrow f bands of La lay near a band edge, which this calculation doesn't tell.", "The sums count the calculated bands' states within 1.2 eV of the band edges, with BoltzTraP2's limit on the Fermi function's argument (fd._FD_XMAX) set to 60. For the second set, our script finds the mean squared velocity at each energy in bins of 0.005 meV, on up to eight randomly shifted k-meshes.", "BoltzTraP2 interpolated the bands from 245 k-points that symmetry leaves distinct, and misses further points near the edges by about 1 meV. The crystal's lattice planes lie up to 13.8 Å apart, so each k-point near a band edge was put on a line of 12 across the zone, at right angles to those planes. As a check, the sums were repeated with lines of half as many, and with a Fourier series that is smoother from one line to the next, each time with other random shifts. That changes the given tables of Seebeck coefficients and conductivities by 3% or less, with a coefficient's size taken as at least 86 μV/K and at most 500.", "The values without an axis are for grains of all orientations side by side. It can conduct under 5% as well along b as it does at best, so the coefficient there is of little use.", "The remaining notes are on the crystal's structure and ground state.", "The crystal lies 70 meV per atom above another structure of this formula, a measured one (COD 2002248) in space group Fd-3m."]}, "run_times": {"this_property": ["r²SCAN+SOC single point with band energies, 3 runs (22 atoms, 40 k-points): from 66 s (bands at 40 k-points) to 4.5 min (bands at 152 k-points) on 16 vCPUs, summing to 7.4 min.", "BoltzTraP2, band interpolation and Boltzmann transport, 3 runs (22 atoms, 66 bands): from 45 s (130 irreducible k-points) to 65 s (245 irreducible k-points) on 4 vCPUs (AMD EPYC), summing to 2.6 min.", "Together these used 2.1 vCPU-hours."]}}